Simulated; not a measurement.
{"series": "on α-cristobalite SiO₂(101) with 4.9 single silanols per nm²: first CoL₂ binds at O–H and loses L as HL; and in this step H₂S replaces the grafted group's L with SH, releasing HL", "what_changes": "the ligand L", "about": "These values are gathered from the members' own records, and the series may have further members that aren't given here. A pair of members is compared in the methods that have both. The methods disagree on it if two put it in opposite orders, each by more than any stated margin, and it's otherwise too close to tell if one is within that margin. Signs are counted likewise. A percentage is null where the mean size is within the margin. Agreement between methods doesn't show that they're right.", "quantities": [{"quantity": "the barrier from the lowest earlier minimum on the surface to the saddle, in eV", "methods_and_checks": ["Plane-wave PAW DFT on slabs in the DFT code, with no zero-point terms. A learned potential proposed the structures, r²SCAN+rVV10 converged them, and any other method is a single point on those. This sort of step missed our check against measurements. Against 4 measured apparent activation energies, of silanes with silica's OH and of water with Al–CH₃, with zero-point terms added, r²SCAN+rVV10 was off by 0.27 eV on average (31% of their mean size), and too low in 2. On the same structures the error was 0.26 eV (30%) in HSE06-D3(BJ), 0.28 eV (33%) in rev-vdW-DF2, 0.48 eV (56%) in RPBE. Of 5 differences over 0.3 eV between those cases, r²SCAN+rVV10 had the right sign in 3, and was off by 0.45 eV (55%) on average. One reference was measured in supercritical CO₂, and one is our slope through two measured rates. No barrier of a metal precursor, or on a nitride, was checked. As a rough test of energies, one molecule's ligand exchanges in r²SCAN+rVV10 released this share of a whole cycle's measured heat, which includes the film's condensation: 72% for Al₂O₃. RPBE has no dispersion term, so can put a state that dispersion binds, as it does a large adsorbed molecule, far too high. The methods' agreement is therefore also counted without it."], "members": [{"member": "Cp", "note": "Its own record lists a doubt. ", "r²SCAN+rVV10": 0.62, "HSE06-D3(BJ)": 0.98, "rev-vdW-DF2": 0.53, "RPBE": 0.58, "ωB97M-V": 1.16}, {"member": "iPr-amd", "note": "Its own record lists a doubt. Its path was built on a form of the surface that lies above the prepared one, by 0.41 eV in r²SCAN+rVV10.", "r²SCAN+rVV10": 0.22, "HSE06-D3(BJ)": 0.21, "rev-vdW-DF2": 0.27, "RPBE": 0.66, "ωB97M-V": 0.23}], "agreement": {"margin": 0.03, "all methods but RPBE": {"on_each_member's_sign": {"agree": 2, "disagree": 0}, "on_each_pair's_order": {"agree": 1, "disagree": 0}}, "all methods": {"on_each_member's_sign": {"agree": 2, "disagree": 0}, "on_each_pair's_order": {"agree": 0, "disagree": 1}}, "HSE06-D3(BJ) against r²SCAN+rVV10": {"on_each_member's_sign": {"agree": 2, "disagree": 0}, "on_each_pair's_order": {"agree": 1, "disagree": 0}, "mean_difference": 0.175, "mean_absolute_difference_as_percent_of_the_mean_size": 44.0, "mean_absolute_difference_in_changes_between_members_as_percent_of_their_mean_size": 92.5}, "rev-vdW-DF2 against r²SCAN+rVV10": {"on_each_member's_sign": {"agree": 2, "disagree": 0}, "on_each_pair's_order": {"agree": 1, "disagree": 0}, "mean_difference": -0.02, "mean_absolute_difference_as_percent_of_the_mean_size": 16.7, "mean_absolute_difference_in_changes_between_members_as_percent_of_their_mean_size": 35.0}, "ωB97M-V against r²SCAN+rVV10": {"on_each_member's_sign": {"agree": 2, "disagree": 0}, "on_each_pair's_order": {"agree": 1, "disagree": 0}, "mean_difference": 0.275, "mean_absolute_difference_as_percent_of_the_mean_size": 65.5, "mean_absolute_difference_in_changes_between_members_as_percent_of_their_mean_size": 132.5}, "RPBE against r²SCAN+rVV10": {"on_each_member's_sign": {"agree": 2, "disagree": 0}, "on_each_pair's_order": {"agree": 0, "disagree": 1}, "mean_difference": 0.2, "mean_absolute_difference_as_percent_of_the_mean_size": 57.1, "mean_absolute_difference_in_changes_between_members_as_percent_of_their_mean_size": 120.0}}}, {"quantity": "the largest rise on the whole way from the reactants to the products, any desorption included, in eV", "methods_and_checks": ["Plane-wave PAW DFT on slabs in the DFT code, with no zero-point terms. A learned potential proposed the structures, r²SCAN+rVV10 converged them, and any other method is a single point on those. This sort of step missed our check against measurements. Against 4 measured apparent activation energies, of silanes with silica's OH and of water with Al–CH₃, with zero-point terms added, r²SCAN+rVV10 was off by 0.27 eV on average (31% of their mean size), and too low in 2. On the same structures the error was 0.26 eV (30%) in HSE06-D3(BJ), 0.28 eV (33%) in rev-vdW-DF2, 0.48 eV (56%) in RPBE. Of 5 differences over 0.3 eV between those cases, r²SCAN+rVV10 had the right sign in 3, and was off by 0.45 eV (55%) on average. One reference was measured in supercritical CO₂, and one is our slope through two measured rates. No barrier of a metal precursor, or on a nitride, was checked. As a rough test of energies, one molecule's ligand exchanges in r²SCAN+rVV10 released this share of a whole cycle's measured heat, which includes the film's condensation: 72% for Al₂O₃. RPBE has no dispersion term, so can put a state that dispersion binds, as it does a large adsorbed molecule, far too high. The methods' agreement is therefore also counted without it."], "members": [{"member": "Cp", "note": "Its own record lists a doubt. ", "r²SCAN+rVV10": 1.23, "HSE06-D3(BJ)": 0.98, "rev-vdW-DF2": 1.77, "RPBE": 0.73, "ωB97M-V": 1.16}, {"member": "iPr-amd", "note": "Its own record lists a doubt. Its path was built on a form of the surface that lies above the prepared one, by 0.41 eV in r²SCAN+rVV10.", "r²SCAN+rVV10": 1.28, "HSE06-D3(BJ)": 1.27, "rev-vdW-DF2": 1.18, "RPBE": 0.66, "ωB97M-V": 1.32}], "agreement": {"margin": 0.03, "all methods but RPBE": {"on_each_member's_sign": {"agree": 2, "disagree": 0}, "on_each_pair's_order": {"agree": 0, "disagree": 1}}, "all methods": {"on_each_member's_sign": {"agree": 2, "disagree": 0}, "on_each_pair's_order": {"agree": 0, "disagree": 1}}, "HSE06-D3(BJ) against r²SCAN+rVV10": {"on_each_member's_sign": {"agree": 2, "disagree": 0}, "on_each_pair's_order": {"agree": 1, "disagree": 0}, "mean_difference": -0.13, "mean_absolute_difference_as_percent_of_the_mean_size": 10.4, "mean_absolute_difference_in_changes_between_members_as_percent_of_their_mean_size": 480.0}, "rev-vdW-DF2 against r²SCAN+rVV10": {"on_each_member's_sign": {"agree": 2, "disagree": 0}, "on_each_pair's_order": {"agree": 0, "disagree": 1}, "mean_difference": 0.22, "mean_absolute_difference_as_percent_of_the_mean_size": 25.5, "mean_absolute_difference_in_changes_between_members_as_percent_of_their_mean_size": 1280.0}, "ωB97M-V against r²SCAN+rVV10": {"on_each_member's_sign": {"agree": 2, "disagree": 0}, "on_each_pair's_order": {"agree": 1, "disagree": 0}, "mean_difference": -0.015, "mean_absolute_difference_as_percent_of_the_mean_size": 4.4, "mean_absolute_difference_in_changes_between_members_as_percent_of_their_mean_size": 220.0}, "RPBE against r²SCAN+rVV10": {"on_each_member's_sign": {"agree": 2, "disagree": 0}, "on_each_pair's_order": {"agree": 0, "disagree": 1}, "mean_difference": -0.56, "mean_absolute_difference_as_percent_of_the_mean_size": 44.6, "mean_absolute_difference_in_changes_between_members_as_percent_of_their_mean_size": 240.0}}}, {"quantity": "the saddle's energy from the gas, in eV", "methods_and_checks": ["Plane-wave PAW DFT on slabs in the DFT code, with no zero-point terms. A learned potential proposed the structures, r²SCAN+rVV10 converged them, and any other method is a single point on those. This sort of step missed our check against measurements. Against 4 measured apparent activation energies, of silanes with silica's OH and of water with Al–CH₃, with zero-point terms added, r²SCAN+rVV10 was off by 0.27 eV on average (31% of their mean size), and too low in 2. On the same structures the error was 0.26 eV (30%) in HSE06-D3(BJ), 0.28 eV (33%) in rev-vdW-DF2, 0.48 eV (56%) in RPBE. Of 5 differences over 0.3 eV between those cases, r²SCAN+rVV10 had the right sign in 3, and was off by 0.45 eV (55%) on average. One reference was measured in supercritical CO₂, and one is our slope through two measured rates. No barrier of a metal precursor, or on a nitride, was checked. As a rough test of energies, one molecule's ligand exchanges in r²SCAN+rVV10 released this share of a whole cycle's measured heat, which includes the film's condensation: 72% for Al₂O₃. RPBE has no dispersion term, so can put a state that dispersion binds, as it does a large adsorbed molecule, far too high. The methods' agreement is therefore also counted without it."], "members": [{"member": "Cp", "note": "Its own record lists a doubt. ", "r²SCAN+rVV10": -0.23, "HSE06-D3(BJ)": 0.55, "rev-vdW-DF2": -0.84, "RPBE": -0.08, "ωB97M-V": 0.79}, {"member": "iPr-amd", "note": "Its own record lists a doubt. Its path was built on a form of the surface that lies above the prepared one, by 0.41 eV in r²SCAN+rVV10.", "r²SCAN+rVV10": -0.36, "HSE06-D3(BJ)": -0.36, "rev-vdW-DF2": -0.35, "RPBE": 0.26, "ωB97M-V": -0.21}], "agreement": {"margin": 0.03, "all methods but RPBE": {"on_each_member's_sign": {"agree": 1, "disagree": 1}, "on_each_pair's_order": {"agree": 0, "disagree": 1}}, "all methods": {"on_each_member's_sign": {"agree": 0, "disagree": 2}, "on_each_pair's_order": {"agree": 0, "disagree": 1}}, "HSE06-D3(BJ) against r²SCAN+rVV10": {"on_each_member's_sign": {"agree": 1, "disagree": 1}, "on_each_pair's_order": {"agree": 1, "disagree": 0}, "mean_difference": 0.39, "mean_absolute_difference_as_percent_of_the_mean_size": 132.2, "mean_absolute_difference_in_changes_between_members_as_percent_of_their_mean_size": 600.0}, "rev-vdW-DF2 against r²SCAN+rVV10": {"on_each_member's_sign": {"agree": 2, "disagree": 0}, "on_each_pair's_order": {"agree": 0, "disagree": 1}, "mean_difference": -0.3, "mean_absolute_difference_as_percent_of_the_mean_size": 105.1, "mean_absolute_difference_in_changes_between_members_as_percent_of_their_mean_size": 476.9}, "ωB97M-V against r²SCAN+rVV10": {"on_each_member's_sign": {"agree": 1, "disagree": 1}, "on_each_pair's_order": {"agree": 1, "disagree": 0}, "mean_difference": 0.585, "mean_absolute_difference_as_percent_of_the_mean_size": 198.3, "mean_absolute_difference_in_changes_between_members_as_percent_of_their_mean_size": 669.2}, "RPBE against r²SCAN+rVV10": {"on_each_member's_sign": {"agree": 1, "disagree": 1}, "on_each_pair's_order": {"agree": 0, "disagree": 1}, "mean_difference": 0.385, "mean_absolute_difference_as_percent_of_the_mean_size": 130.5, "mean_absolute_difference_in_changes_between_members_as_percent_of_their_mean_size": 361.5}}}, {"quantity": "the adsorption energy, in eV", "methods_and_checks": ["Plane-wave PAW DFT on slabs in the DFT code, with no zero-point terms. A learned potential proposed the structures, r²SCAN+rVV10 converged them, and any other method is a single point on those. This sort of step missed our check against measurements. Against 4 measured apparent activation energies, of silanes with silica's OH and of water with Al–CH₃, with zero-point terms added, r²SCAN+rVV10 was off by 0.27 eV on average (31% of their mean size), and too low in 2. On the same structures the error was 0.26 eV (30%) in HSE06-D3(BJ), 0.28 eV (33%) in rev-vdW-DF2, 0.48 eV (56%) in RPBE. Of 5 differences over 0.3 eV between those cases, r²SCAN+rVV10 had the right sign in 3, and was off by 0.45 eV (55%) on average. One reference was measured in supercritical CO₂, and one is our slope through two measured rates. No barrier of a metal precursor, or on a nitride, was checked. As a rough test of energies, one molecule's ligand exchanges in r²SCAN+rVV10 released this share of a whole cycle's measured heat, which includes the film's condensation: 72% for Al₂O₃. RPBE has no dispersion term, so can put a state that dispersion binds, as it does a large adsorbed molecule, far too high. The methods' agreement is therefore also counted without it."], "members": [{"member": "Cp", "note": "Its own record lists a doubt. ", "r²SCAN+rVV10": -0.85, "HSE06-D3(BJ)": -0.43, "rev-vdW-DF2": -1.37, "RPBE": -0.66, "ωB97M-V": -0.37}, {"member": "iPr-amd", "note": "Its own record lists a doubt. Its path was built on a form of the surface that lies above the prepared one, by 0.41 eV in r²SCAN+rVV10.", "r²SCAN+rVV10": -0.58, "HSE06-D3(BJ)": -0.57, "rev-vdW-DF2": -0.62, "RPBE": -0.4, "ωB97M-V": -0.43}], "agreement": {"margin": 0.03, "all methods but RPBE": {"on_each_member's_sign": {"agree": 2, "disagree": 0}, "on_each_pair's_order": {"agree": 0, "disagree": 1}}, "all methods": {"on_each_member's_sign": {"agree": 2, "disagree": 0}, "on_each_pair's_order": {"agree": 0, "disagree": 1}}, "HSE06-D3(BJ) against r²SCAN+rVV10": {"on_each_member's_sign": {"agree": 2, "disagree": 0}, "on_each_pair's_order": {"agree": 0, "disagree": 1}, "mean_difference": 0.215, "mean_absolute_difference_as_percent_of_the_mean_size": 30.1, "mean_absolute_difference_in_changes_between_members_as_percent_of_their_mean_size": 151.9}, "rev-vdW-DF2 against r²SCAN+rVV10": {"on_each_member's_sign": {"agree": 2, "disagree": 0}, "on_each_pair's_order": {"agree": 1, "disagree": 0}, "mean_difference": -0.28, "mean_absolute_difference_as_percent_of_the_mean_size": 39.2, "mean_absolute_difference_in_changes_between_members_as_percent_of_their_mean_size": 177.8}, "ωB97M-V against r²SCAN+rVV10": {"on_each_member's_sign": {"agree": 2, "disagree": 0}, "on_each_pair's_order": {"agree": 0, "disagree": 1}, "mean_difference": 0.315, "mean_absolute_difference_as_percent_of_the_mean_size": 44.1, "mean_absolute_difference_in_changes_between_members_as_percent_of_their_mean_size": 122.2}, "RPBE against r²SCAN+rVV10": {"on_each_member's_sign": {"agree": 2, "disagree": 0}, "on_each_pair's_order": {"agree": 1, "disagree": 0}, "mean_difference": 0.185, "mean_absolute_difference_as_percent_of_the_mean_size": 25.9, "mean_absolute_difference_in_changes_between_members_as_percent_of_their_mean_size": 3.7}}}, {"quantity": "the reaction energy, in eV", "methods_and_checks": ["Plane-wave PAW DFT on slabs in the DFT code, with no zero-point terms. A learned potential proposed the structures, r²SCAN+rVV10 converged them, and any other method is a single point on those. This sort of step missed our check against measurements. Against 4 measured apparent activation energies, of silanes with silica's OH and of water with Al–CH₃, with zero-point terms added, r²SCAN+rVV10 was off by 0.27 eV on average (31% of their mean size), and too low in 2. On the same structures the error was 0.26 eV (30%) in HSE06-D3(BJ), 0.28 eV (33%) in rev-vdW-DF2, 0.48 eV (56%) in RPBE. Of 5 differences over 0.3 eV between those cases, r²SCAN+rVV10 had the right sign in 3, and was off by 0.45 eV (55%) on average. One reference was measured in supercritical CO₂, and one is our slope through two measured rates. No barrier of a metal precursor, or on a nitride, was checked. As a rough test of energies, one molecule's ligand exchanges in r²SCAN+rVV10 released this share of a whole cycle's measured heat, which includes the film's condensation: 72% for Al₂O₃. RPBE has no dispersion term, so can put a state that dispersion binds, as it does a large adsorbed molecule, far too high. The methods' agreement is therefore also counted without it."], "members": [{"member": "Cp", "note": "Its own record lists a doubt. ", "r²SCAN+rVV10": 0.24, "HSE06-D3(BJ)": 0.14, "rev-vdW-DF2": 0.25, "RPBE": 0.01, "ωB97M-V": 0.27}, {"member": "iPr-amd", "note": "Its own record lists a doubt. Its path was built on a form of the surface that lies above the prepared one, by 0.41 eV in r²SCAN+rVV10. In RPBE another of its products lies lower.", "r²SCAN+rVV10": 0.25, "HSE06-D3(BJ)": 0.27, "rev-vdW-DF2": 0.18, "RPBE": -0.56, "ωB97M-V": 0.4}], "agreement": {"margin": 0.03, "all methods but RPBE": {"on_each_member's_sign": {"agree": 2, "disagree": 0}, "on_each_pair's_order": {"agree": 0, "disagree": 1}}, "all methods": {"on_each_member's_sign": {"agree": 0, "disagree": 1, "too_close_to_tell": 1}, "on_each_pair's_order": {"agree": 0, "disagree": 1}}, "HSE06-D3(BJ) against r²SCAN+rVV10": {"on_each_member's_sign": {"agree": 2, "disagree": 0}, "on_each_pair's_order": {"agree": 0, "disagree": 0, "too_close_to_tell": 1}, "mean_difference": -0.04, "mean_absolute_difference_as_percent_of_the_mean_size": 24.5, "mean_absolute_difference_in_changes_between_members_as_percent_of_their_mean_size": null}, "rev-vdW-DF2 against r²SCAN+rVV10": {"on_each_member's_sign": {"agree": 2, "disagree": 0}, "on_each_pair's_order": {"agree": 0, "disagree": 0, "too_close_to_tell": 1}, "mean_difference": -0.03, "mean_absolute_difference_as_percent_of_the_mean_size": 16.3, "mean_absolute_difference_in_changes_between_members_as_percent_of_their_mean_size": null}, "ωB97M-V against r²SCAN+rVV10": {"on_each_member's_sign": {"agree": 2, "disagree": 0}, "on_each_pair's_order": {"agree": 0, "disagree": 0, "too_close_to_tell": 1}, "mean_difference": 0.09, "mean_absolute_difference_as_percent_of_the_mean_size": 36.7, "mean_absolute_difference_in_changes_between_members_as_percent_of_their_mean_size": null}, "RPBE against r²SCAN+rVV10": {"on_each_member's_sign": {"agree": 0, "disagree": 1, "too_close_to_tell": 1}, "on_each_pair's_order": {"agree": 0, "disagree": 0, "too_close_to_tell": 1}, "mean_difference": -0.52, "mean_absolute_difference_as_percent_of_the_mean_size": 212.2, "mean_absolute_difference_in_changes_between_members_as_percent_of_their_mean_size": null}}}]}